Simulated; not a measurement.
{"step": "Al(CH3CH(CH2)CH3)* + H* → Al* + CH3CH(CH3)CH3*", "abbreviations": {"CH3CH(CH2)CH3": "isobutyl, C4H9"}, "face": "Al₃Ti(110)", "about": "Part of a network of reactions for the thermal atomic layer deposition of Al3Ti on itself. The slab was cut from the crystal at rev-vdW-DF2's lattice (a = 3.833, c = 8.610 Å), and is 8.1 Å thick, with its lowest 57% of atoms held and Al outermost. In rev-vdW-DF2 it had the lowest surface energy of 23 endings of 9 low-index faces that aren't polar, each in its smallest cell, at chemical potentials midway between those of the film's equilibria with its two neighbouring solids. In rev-vdW-DF2's tests of this slab with Cl, CO and an adatom, a finer k-mesh than the energies' moved an energy of adsorption by up to 0.03 eV (1.9%), a wider cell (where the site was the same) by 0.007 eV (0.5%), and more held layers by 0.07 eV (4.5%), where the percentages are of those energies' mean size.", "method": "Plane-wave PAW DFT in our DFT code. rev-vdW-DF2 made the structures and vibrations, from starts that learned potentials proposed, and r²SCAN+rVV10, optB88-vdW and RPBE are single points on those structures. optB88-vdW is close kin to rev-vdW-DF2, so their agreement shows little, and RPBE has no dispersion, so it binds large fragments too weakly. A star marks what is adsorbed. Each fragment is alone in its cell on a clean face, where a film that grows is crowded and rough. Energies are electronic, with no zero-point energy unless they say so. The slab is Al66Ti18, with its lowest 48 atoms held, in a cell of 1.40 nm² by 27.5 Å, with a dipole correction. Its k-mesh is 2×2 shifted for structures and 3×3 shifted for energies, which are extrapolated from a Gaussian smearing of 0.2 eV. Each energy had a search for lower electronic states. rev-vdW-DF2's also tested for a magnet, and the other methods have spin only where it found one. Wavenumbers are with the slab held still, so by the reduced mass the stretch of a bond to one of its atoms is too low, by up to about half where that atom is much the lighter. Reactants and products are each at their lowest found, and apart, from runs that aren't among those timed here. Atoms count as bonded within 1.22 times the sum of their covalent radii plus 0.1 Å, and hollows of different stacking aren't told apart.", "search": "The learned potential PET-MAD began 18 scans and 40 guesses with the bonds half made, and refined the lowest, which it also tried at 24 other places. Another learned potential climbed from 32 copies of the lowest tops. DFT tried 4 of the lowest paths, and a lower one may exist. Moves between sites and conformers are taken to be faster than the step. One calculator jumped between all these structures, which is the likely cause of any warning on its trajectory's energy.", "known_errors": ["Against 15 barriers of small molecules on Ru, Rh, Ir and NiAl, derived from measurements (three are those of functionals that match molecular beams, one of them RPBE), the mean absolute error was 0.41 eV (46% of the mean size) in rev-vdW-DF2, 0.50 (55%) in r²SCAN+rVV10, 0.35 (39%) in optB88-vdW and 0.16 (18%) in RPBE. On average rev-vdW-DF2 put the 7 from the gas 0.56 eV (77%) too low, the 5 splittings on the surface 0.29 eV (31%) too low and the 3 recombinations 0.28 eV (22%) too high. In rev-vdW-DF2, 29 differences between them of over 0.2 eV (0.87 on average) were 58% off, and 86% had the right sign. So rev-vdW-DF2 missed our pass mark (0.2 eV and 25%, with differences under 50% off and 85% right in sign). RPBE met it. Trends between faces are barely tested. No measured case had a halogen, a precursor or a large ligand, or was on Mo or a silicide.", "In all 26 whole reactions that were checked against tabulated enthalpies (of metal halides, carbonyls and RuO₄), all four methods put the way from the gaseous precursor to the film too far uphill, by a mean 1.6 to 1.9 eV a molecule (47% to 57% of the mean size). Their spread doesn't show this error, and how it's shared among the steps is unknown.", "A random 162 steps were searched again on PET-MAD alone, about three times as hard and from another seed. In rev-vdW-DF2 its top was over 0.1 eV lower (about 14% of a typical barrier) in 24, and that much higher in 11. Only 10 of the lower ones were converged saddles that lead to the products, and those were at most 0.5 eV lower.", "As a test of the program alone, VASP made r²SCAN+rVV10 single points on the same structures for 1099 steps of smaller fragments without spin. Its barriers differed from our DFT code's by a mean 0.004 eV (0.6% of their mean size), and by at most 0.03."], "outcome": "The top is a saddle that was converged on DFT's forces, with a negative curvature along its mode. DFT relaxations from its two sides gave the structures before and after it. Those could stop at 0.05 eV/Å, so either may be a shelf and no true minimum.", "top_above_the_reactants_eV": {"rev-vdW-DF2": 1.73, "r²SCAN+rVV10": 1.8, "optB88-vdW": 1.79, "RPBE": 1.64, "range": "0.16 eV, 9% of their mean size (0.07 eV without RPBE)"}, "reaction_energy_eV": {"rev-vdW-DF2": -0.05, "r²SCAN+rVV10": 0.02, "optB88-vdW": -0.07, "RPBE": -0.28, "range": "0.30 eV, 286% of their mean size (0.09 eV without RPBE)", "signs": "too near zero to tell"}, "rates": {"about": "By transition-state theory, at kT/h over the highest in free energy of the top and the two sides, with no tunnelling, diffusion or count of equivalent paths. Where two fragments meet, a constant is per site, and is to be multiplied by both coverages. The adsorbate's atoms vibrate harmonically on a rigid slab, with imaginary modes and those under 50 cm⁻¹ raised to that, which understates the entropy of what is loosely bound.", "°C": [200, 300, 400], "forward": {"rev-vdW-DF2_zero_point_change_to_the_top_eV": -0.03, "rev-vdW-DF2_prefactor_over_the_top_at_300_°C_per_s": "1.2e+13", "log10_rate_constant_per_s": {"rev-vdW-DF2": [-5.2, -1.9, 0.3], "r²SCAN+rVV10": [-5.9, -2.5, -0.2], "optB88-vdW": [-5.8, -2.5, -0.1], "RPBE": [-4.2, -1.1, 1.0], "range": [1.7, 1.4, 1.2], "range_without_RPBE": [0.7, 0.6, 0.5]}}, "backward": {"rev-vdW-DF2_zero_point_change_to_the_top_eV": -0.15, "rev-vdW-DF2_prefactor_over_the_top_at_300_°C_per_s": "6.6e+11", "log10_rate_constant_per_s": {"rev-vdW-DF2": [-5.6, -2.5, -0.4], "r²SCAN+rVV10": [-5.5, -2.5, -0.3], "optB88-vdW": [-6.5, -3.2, -1.0], "RPBE": [-7.0, -3.7, -1.4], "range": [1.5, 1.2, 1.1], "range_without_RPBE": [1.0, 0.7, 0.7]}}}, "in_rev-vdW-DF2": {"apart": {"Al(CH3CH(CH2)CH3)*": "Al to 4 Al and 1 Ti", "H*": "H to 2 Al and 1 Ti", "Al*": "Al to 5 Al", "CH3CH(CH3)CH3*": "no bond to the slab"}, "along_the_path": {"before": {"eV_against_the_top_on_the_structures_mesh": -1.71, "parting_Al1–C2_Å": 1.99, "forming_C2–H15_Å": 2.85, "bonded": "Al to 3 Al and 1 Ti; H to 1 Al"}, "top": {"eV_against_the_top_on_the_structures_mesh": 0.0, "parting_Al1–C2_Å": 2.21, "forming_C2–H15_Å": 1.44, "bonded": "Al to 3 Al and 1 Ti"}, "after": {"eV_against_the_top_on_the_structures_mesh": -1.74, "parting_Al1–C2_Å": 5.09, "forming_C2–H15_Å": 1.1, "bonded": "Al to 5 Al"}}, "at_the_top": {"bonds_to_the_slab_Å": {"Al1–Ti(s)": [2.54], "Al1–Al(s)": [2.65, 2.84, 2.89]}, "own_bonds_Å": {"Al1–C2": 2.21, "C2–C5": 1.54, "C5–C7": 1.53, "C5–C11": 1.53, "Al1–H15": 1.75}, "bader_charge_e": -0.22, "bader_charges_e": {"Al1": 0.43, "C2": -0.41, "C5": 0.09, "C7": 0.03, "C11": 0.01}, "work_function_eV": {"clean": 4.3, "with_it": 3.68}, "d_band_centre_of_the_bonded_atoms_when_clean_eV": 1.23, "largest_move_of_a_slab_atom_Å": 0.25, "wavenumbers_cm-1": "1303i 34 40 60 80 115 133 178 195 236 274 334 395 399 471 539 796 866 903 925 942 978 1052 1127 1148 1186 1303 1311 1350 1366 1376 1427 1437 1449 1451 1538 2861 2892 2916 2938 2974 2987 2999 3003 3008", "structure_Å": "Al1 0.00 0.00 1.18; C2 0.63 -0.48 3.24; H3 -0.22 -1.08 3.62; H4 0.45 0.59 3.48; C5 1.97 -0.88 3.88; H6 2.20 -1.92 3.57; C7 1.86 -0.85 5.41; H8 2.81 -1.17 5.87; H9 1.63 0.16 5.77; H10 1.07 -1.53 5.77; C11 3.08 0.04 3.38; H12 2.89 1.08 3.68; H13 3.17 0.01 2.28; H14 4.06 -0.26 3.80; H15 0.95 -1.19 2.04; Ti(s) -0.38 0.18 -1.32; Al(s) -1.71 -2.01 0.00; Al(s) 1.03 2.37 -0.01; Al(s) 1.10 -2.17 0.14"}}, "run_times": ["a search for a fragment's poses with the learned potential PET-MAD (98 atoms): 810 s on 16 vCPUs (Intel Xeon).", "a search for a step's saddles with the learned potential PET-MAD (99 atoms): 1,925 s on 16 vCPUs (Intel Xeon).", "rev-vdW-DF2 search for a saddle and its ends in our DFT code, with the learned potential PET-MAD choosing the steps, 2 runs (99 atoms): 720 to 1,066 s each on 16 vCPUs (Intel Xeon).", "rev-vdW-DF2 relaxation of a slab in our DFT code (84 atoms): 22 s on 16 vCPUs (AMD EPYC).", "rev-vdW-DF2 single point on a slab in our DFT code, with a search for lower electronic states, 3 runs (84 to 99 atoms): 15 to 220 s each on 16 vCPUs (AMD EPYC).", "r²SCAN+rVV10 single point on a slab in our DFT code, with a search for lower electronic states, 2 runs (84 to 99 atoms): 85 to 140 s each on 16 vCPUs (AMD EPYC).", "optB88-vdW single point on a slab in our DFT code, with a search for lower electronic states, 2 runs (84 to 99 atoms): 29 to 62 s each on 16 vCPUs (AMD EPYC, Intel Xeon).", "RPBE single point on a slab in our DFT code, with a search for lower electronic states, 2 runs (84 to 99 atoms): 21 to 113 s each on 16 vCPUs (AMD EPYC, Intel Xeon).", "searches for saddles and their ends with a learned potential, and not DFT (99 atoms): 27 s on one shared H100.", "rev-vdW-DF2 force constants of an adsorbate by finite differences in our DFT code, 3 runs (99 atoms): 612 to 977 s each on 16 vCPUs (AMD EPYC, Intel Xeon)."]}